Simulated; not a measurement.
{"formula": "AsTe", "space_group": "P-3m1", "property": "optical response and colour of a metal", "method": {"name": "r²SCAN+rVV10", "program": "dft", "known_error": "In our tests on 21 metals, its reflectance near 633 nm missed the measured one by 4 percentage points in the median, but by 19 to 28 in copper, TiN and AuAl₂, and in an earlier test by 38 in VN."}, "notes": ["The spectrum is that of independent particles, without local fields or spin–orbit coupling. The free electrons' damping isn't calculated, but taken as 0.1 eV. The transitions between bands are smeared by 0.1 eV, and their lifetimes, which would smooth peaks and dips, are left out.", "A reflectance is a flat surface's at normal incidence, and the colour is that of its mirror reflection in daylight. They and ε are means over polarisations. The film is free-standing and has that mean ε, and the sunlight is AM1.5G. The sphere is far smaller than the wavelength, and a value for a range is a mean over photon energy.", "Local fields would change ε most for light polarised perpendicular to its layers."], "caution": "Some of these results are doubtful; see the notes after them.", "structure": {"cell": {"a": 4.015, "c": 22.976}, "sites": [["As", "2c", 0, 0, 0.1373], ["As", "2d", "1/3", "2/3", 0.2993], ["As", "2d", "1/3", "2/3", 0.5265], ["Te", "2c", 0, 0, 0.369], ["Te", "2d", "1/3", "2/3", 0.0675], ["Te", "2d", "1/3", "2/3", 0.7819]], "relaxed_in": "r²SCAN+rVV10", "starting_structure": "a calculated one from the Alexandria database"}, "values": {"unscreened_plasma_energy_of_free_electrons_eV": null, "polarisation_of_plasmon_and_onset": "none, as they are those of the mean ε", "lowest_plasmon_eV": null, "interband_onset_eV": null, "reflectance_percent": {"450 nm": 81, "550 nm": 79, "633 nm": 76, "650 nm": 76}, "permittivity_at_633_nm": {"ε1": -22, "ε2": 60}, "interband_ε2": {"0.5 eV": 37, "0.75 eV": 52, "1 eV": 68, "1.25 eV": 81, "1.5 eV": 83, "2 eV": 58, "3 eV": 12, "5 eV": 2.7}, "plasmonic_quality_−ε1/ε2_at_633_nm": 0.36, "colour_CIELAB": {"L*": 91, "a*": -1, "b*": -1, "C*": 2}, "sunlight_absorbed_by_an_opaque_piece_percent": 26, "daylight_through_a_10_nm_film_percent": 6, "width_of_hyperbolic_range_eV": 0.0, "absorption_of_a_small_sphere_in_water_um2_per_um3": {"400 to 700 nm": 5.5, "700 to 1350 nm": 1.5}, "mean_interband_ε2_from_800_to_2500_nm": 66}, "ground_state": {"method": "r²SCAN+rVV10", "program": "dft", "energy_above_hull_meV_per_atom": 37, "magnetic_order": "none"}, "notes_on_the_results": {"notes": ["In this method it is a semimetal, whose few free carriers depend on how the Fermi level is smeared. Their plasma energy comes out about 0.9 eV (1.0 across c and 0.6 along c), which is too rough to count as a value, and the plasmon gets none either.", "Up to 8 eV, the mean ε₂ of the transitions between bands has a local peak of 84 at 1.4 eV. It is already over 1 at 0.3 eV, the lowest energy that is looked at, so no onset is given.", "At 633 nm, depending on the polarisation, it reflects 78% across c and 73% along c, a contrast of 5 points.", "The absorption of a small sphere of it in water has no strong, clear peak between 0.5 and 5 eV, but rises to 170 μm² per μm³ by 5 eV. The sphere's plasmon needs ε₁ near −3.5 and a small ε₂.", "From 6.59 eV to 7.63 eV, ε₁ is negative for one polarisation and positive for another, and that is the widest of several such stretches. But to count as hyperbolic it has to be larger in size than ε₂ in both, and no such range is 0.05 eV wide. Within that stretch it comes nearest at 7.28 eV, where ε is −0.80 + 3.7i across c and 0.64 + 3.7i along c."]}, "run_times": {"this_property": ["r²SCAN+rVV10 single point with independent-particle optics (12 atoms, 242 k-points, 181 bands, k·p interpolation between the k-points): 46 s on 16 vCPUs (AMD EPYC)."]}}